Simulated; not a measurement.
{"formula": "Sc8CoAg2", "space_group": "Cm", "property": "orbital make-up of the electronic states", "method": {"name": "r²SCAN, with Löwdin's projections of the states", "program": "our DFT code", "known_error": "In our tests on 61 crystals, our DFT code and VASP agreed within 0.05 eV on a centre and 1 point on a share nine times in ten, but another choice of orbitals often changes a share by 10 to 60% of itself, and typically moves a centre by 0.1 eV, or by 0.3 for an early metal's d and 0.7 for a metal's p."}, "notes": ["Our DFT code projects the states on free atoms' orbitals, made orthogonal by Löwdin's method, and our own script averages over energy, so counts and shares are approximate.", "A shell's centre is the mean energy of the middle 80% of its filled states, over all its element's atoms, and its marks are the means around their 10% and 90% points. Its count includes its share of the bonds, so a formally empty shell has one too.", "Energies are from the Fermi level, and states are counted down to −12 eV, or −17 for Sc 3d. A shell may have gaps between its marks, so its centre is a mean and needn't be a level. Weight in a distant band can pull a mark far out, and the centre too.", "Densities of states are of both spins, and are converged to about 5%, except beside narrow peaks and in dips. Those at the Fermi level are averaged over about 0.1 eV, so beside a steep edge they take in its tail.", "The rest of the states lies in shells that aren't named, such as most elements' outer s, or in no orbital, as between the atoms. Most metals' empty p shells aren't projected on, so their neighbours' counts and shares take in part of that weight.", "The d shell of Sc is wide enough to take in part of the neighbours' states, so its weight in the filled states and at the Fermi level can be too high.", "The remaining notes are on the crystal's structure and ground state.", "r²SCAN puts the magnetic metals Cr, Fe and Co too low in energy beside many of their compounds, so one that has been made can seem unstable, most of all where that element is among its competing phases."], "caution": "The crystal's structure or ground state is in some doubt; see the notes after the results.", "values": {"filled_shells": {"Sc 3d": {"electrons_per_atom": 1.9, "centre_eV": -1.21, "lower_mark_eV": -3.2, "upper_mark_eV": -0.2}, "Co 3d": {"electrons_per_atom": 8.0, "centre_eV": -2.02, "lower_mark_eV": -2.4, "upper_mark_eV": -1.2}, "Ag 4d": {"electrons_per_atom": 9.7, "centre_eV": -5.31, "lower_mark_eV": -5.6, "upper_mark_eV": -5.1}}, "states_at_the_fermi_level_per_eV_per_atom": 0.71, "mean_states_per_eV_per_atom_in_ranges_from_the_fermi_level": {"−1.5 to 0 eV": 0.83, "−0.3 to 0 eV": 0.89, "0 to 0.3 eV": 0.96, "0 to 1.5 eV": 1.31}, "shares_at_the_fermi_level_percent": {"Sc 3d": 75, "Co 3d": 4, "Ag 4d": 1, "the rest": 19}, "states_at_the_fermi_level_per_eV_per_atom_of_its_element": {"Sc 3d": 0.73, "Co 3d": 0.31, "Ag 4d": 0.055}}, "structure": {"cell": {"a": 6.943, "b": 14.843, "c": 5.538, "beta": 122.73}, "sites": [["Sc", "2a", 0, 0, 0], ["Sc", "2a", 0.4646, 0, 0.6459], ["Sc", "4b", -0.0056, 0.1107, 0.485], ["Sc", "4b", 0.2278, 0.3071, 0.787], ["Sc", "4b", 0.4657, 0.114, 0.123], ["Co", "2a", 0.7205, 0, 0.4917], ["Ag", "4b", 0.2214, 0.2126, 0.2876]], "relaxed_in": "r²SCAN", "starting_structure": "a calculated one from the Alexandria database"}, "ground_state": {"method": "r²SCAN", "program": "our DFT code", "energy_above_hull_meV_per_atom": 91, "magnetic_order": "ferromagnetic", "kind_of_order_is_decided_in_this_method": false}, "notes_on_the_results": {"notes": ["Within 1.5 eV of the Fermi level the density of states, per eV and atom and averaged over about 0.1 eV, is highest (1.54) at +1.35 eV. Within 1.5 eV of the Fermi level it is lowest (0.50) at −1.30 eV.", "The remaining notes are on the crystal's structure and ground state.", "The magnetic order is undecided, since a rougher run with opposed spins, which are slight within the atomic spheres, ended near or below parallel spins and wasn't followed up. DFT often gives a metal weak moments that the real one lacks, so this one's may not be real."]}, "run_times": {"this_property": ["Our DFT code, r²SCAN single point with density of states (11 atoms, 7×7×7 k-mesh, 13×13×13 k-mesh for the density of states, spin-polarised): 10 min on 16 vCPUs (Intel Xeon)."]}}